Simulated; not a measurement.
{"formula": "BiFeSc2O6", "space_group": "R3", "property": "orbital make-up of the electronic states", "method": {"name": "r²SCAN+U (U = 2.5 eV on Fe), with Löwdin's projections of the states", "program": "our DFT code", "known_error": "In our tests on eleven compounds of Cr to Ni, VASP's U, which acts on other orbitals than our DFT code's, gave the d states 1 to 9 points more of the valence edge, in one made the lowest empty state another band's, and moved the d states' centre up by up to 0.4 eV and the anion's p down by up to 0.6 in the five where those were compared, while another choice of orbitals often changes a share by 10 to 60% of itself."}, "notes": ["Our DFT code projects the states on free atoms' orbitals, made orthogonal by Löwdin's method, and our own script averages over energy, so counts and shares are approximate.", "A shell's centre is the mean energy of the middle 80% of its filled states, over all its element's atoms, and its marks are the means around their 10% and 90% points. Its count includes its share of the bonds, so a formally empty shell has one too.", "What a shell has below the lowest energy that is counted, as in the 2s bands of N, O and F, is left out, so its count can be short.", "Energies are from the valence-band top, and states are counted down to −12 eV, or −17 for Bi 6s. A shell may have gaps between its marks, so its centre is a mean and needn't be a level. Weight in a distant band can pull a mark far out, and the centre too.", "The U lowers the filled states of the shell that it acts on and raises the empty ones, so these figures depend on its size.", "The shares of the highest filled and the lowest empty state are means over any states that are degenerate with them. Those within 0.3 eV can differ, since a flatter band nearby can outweigh that state.", "The rest of the states lies in shells that aren't named, such as most elements' outer s, or in no orbital, as between the atoms. Most metals' empty p shells aren't projected on, so their neighbours' counts and shares take in part of that weight.", "The d shell of Sc is wide enough to take in part of the neighbours' states, so its weight in the filled states can be too high.", "These states are calculated without spin–orbit coupling, which would split Bi 6p.", "The remaining notes are on the crystal's structure and ground state.", "In our tests on oxides, the gap in r²SCAN with a U missed measured ones by 0.5 eV on average, and was about as often too wide as too narrow.", "With spin–orbit coupling a gap in r²SCAN+U is usually too narrow, so it needn't be nearer the real one than the gap without.", "r²SCAN+U can choose the wrong magnetic order, or give one to a crystal that really has none."], "structure": {"cell": {"a": 5.441, "c": 14.406}, "sites": [["Bi", "3a", 0, 0, 0], ["Fe", "3a", 0, 0, 0.4822], ["Sc", "3a", 0, 0, 0.2728], ["Sc", "3a", 0, 0, 0.7813], ["O", "9b", 0.017, 0.6686, 0.5416], ["O", "9b", 0.0312, 0.4156, 0.0475]], "relaxed_in": "r²SCAN+U (U = 2.5 eV on Fe)", "starting_structure": "a calculated one from the Alexandria database"}, "values": {"filled_shells": {"Bi 6s": {"electrons_per_atom": 1.8, "centre_eV": -8.35, "lower_mark_eV": -10.0, "upper_mark_eV": -0.3}, "Bi 6p": {"electrons_per_atom": 1.3, "centre_eV": -4.18, "lower_mark_eV": -5.5, "upper_mark_eV": -2.4}, "Fe 3d": {"electrons_per_atom": 5.6, "centre_eV": -6.21, "lower_mark_eV": -6.9, "upper_mark_eV": -2.4}, "Sc 3d": {"electrons_per_atom": 1.2, "centre_eV": -3.38, "lower_mark_eV": -5.4, "upper_mark_eV": -1.6}, "O 2p": {"electrons_per_atom": 5.0, "centre_eV": -2.86, "lower_mark_eV": -4.9, "upper_mark_eV": -1.2}}, "shares_within_0.3_eV_of_the_valence_band_top_percent": {"O 2p": 74, "Bi 6s": 15, "Fe 3d": 4, "Sc 3d": 4, "the rest": 3}, "shares_within_0.3_eV_of_the_conduction_band_bottom_percent": {"Fe 3d": 87, "O 2p": 7, "Sc 3d": 3, "Bi 6p": 2, "the rest": 1}, "shares_of_the_highest_filled_state_percent": {"O 2p": 74, "Bi 6s": 16, "Fe 3d": 5, "Sc 3d": 3, "the rest": 2}, "shares_of_the_lowest_empty_state_percent": {"Fe 3d": 86, "O 2p": 5, "Sc 3d": 4, "Bi 6p": 3, "the rest": 2}}, "ground_state": {"method": "r²SCAN+U", "program": "our DFT code", "energy_above_hull_meV_per_atom": 98, "magnetic_order": "antiferromagnetic"}, "run_times": {"this_property": ["Our DFT code, r²SCAN+U single point with density of states (20 atoms, 90 k-points, 1,008-point k-mesh for the density of states, spin-polarised): 2.9 min on 16 vCPUs (AMD EPYC)."]}}